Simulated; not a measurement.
{"formula": "GaSi3C3N", "space_group": "Pm", "property": "dielectric response", "method": {"name": "r²SCAN perturbation theory, at 0 K", "program": "dft", "known_error": "In our tests against measurements, in r²SCAN, electronic permittivities of main-group and closed-shell compounds were typically 4% too high (65 crystals), and static ones under 20 were 4% off (85, mostly measured at room temperature)."}, "notes": ["The indices and the reflectance, at normal incidence, hold well below the gap and above the vibrations, and the polarisability is by Clausius and Mossotti's relation. A single permittivity is a mean over directions, and the single index and the reflectance follow from the mean electronic permittivity. The principal indices are listed lowest first, and the birefringence is their spread.", "Tensors have x along a and y in the plane of a and b, and a Born tensor is that of the atom at its site's listed position, with a row for each direction of the field. An element's sites are numbered in the structure's order.", "The listed frequencies are harmonic, at Γ and transverse, with each degenerate set given once. Stability away from Γ wasn't calculated.", "The static permittivity is for a cell that keeps its shape, so it leaves out any part from a piezoelectric strain.", "The remaining notes are on the crystal's structure and ground state.", "The gap in r²SCAN is typically 20 to 30% too narrow, by our tests."], "caution": "Some of these results are doubtful; see the notes after them.", "values": {"static_permittivity": 10.2, "electronic_permittivity": 6.26, "ionic_permittivity": 3.9, "refractive_index": 2.5, "principal_refractive_indices": [2.48, 2.486, 2.54], "birefringence": 0.06, "reflectance_below_the_gap": 0.184, "electronic_polarisability_Å3_per_formula_unit": 12.8, "static_permittivity_tensor": [[10.8, 0, -0.09], [0, 9.88, 0], [-0.09, 0, 9.8]], "electronic_permittivity_tensor": [[6.45, 0, -0.01], [0, 6.15, 0], [-0.01, 0, 6.18]], "born_charges_e": [{"site": "Ga", "mean": 2.52, "tensor": [[2.7, 0, -0.06], [0, 2.38, 0], [-0.06, 0, 2.49]]}, {"site": "Si1", "mean": 2.73, "tensor": [[2.89, 0, -0.1], [0, 2.62, 0], [0.07, 0, 2.67]]}, {"site": "Si2", "mean": 2.93, "tensor": [[2.99, 0, 0.15], [0, 2.91, 0], [-0.03, 0, 2.88]]}, {"site": "Si3", "mean": 2.94, "tensor": [[3.0, 0, 0.03], [0, 2.93, 0], [0.04, 0, 2.89]]}, {"site": "C1", "mean": -2.69, "tensor": [[-2.47, 0, -0.08], [0, -2.77, 0], [-0.09, 0, -2.81]]}, {"site": "C2", "mean": -2.73, "tensor": [[-2.98, 0, 0.09], [0, -2.8, 0], [0.11, 0, -2.4]]}, {"site": "C3", "mean": -2.71, "tensor": [[-2.8, 0, 0.06], [0, -2.7, 0], [0.06, 0, -2.64]]}, {"site": "N", "mean": -2.99, "tensor": [[-3.33, 0, -0.09], [0, -2.57, 0], [-0.1, 0, -3.08]]}], "infrared_active_frequencies_cm-1": [188, 222, 261, 269, 345, 395, 444, 542, 545, 572, 660, 707, 731, 744, 779, 783, 798, 812, 820, 840, 854], "permittivity_that_each_adds": [0.06, 0.03, 0.0, 0.07, 0.02, 0.02, 0.1, 0.33, 0.04, 0.05, 0.32, 0.58, 0.25, 0.14, 0.21, 0.76, 0.03, 0.13, 0.66, 0.08, 0.03], "other_optical_frequencies_cm-1": [], "highest_polar_longitudinal_frequency_cm-1": 972}, "structure": {"cell": {"a": 5.072, "b": 3.092, "c": 5.364, "beta": 90.24}, "sites": [["Ga", "1a", 0, 0, 0], ["Si", "1a", 0.4933, 0, 0.6675], ["Si", "1b", 0.5005, 0.5, 0.1738], ["Si", "1b", 0.9893, 0.5, 0.5014], ["C", "1a", 0.3956, 0, 0.0061], ["C", "1a", 0.8629, 0, 0.652], ["C", "1b", 0.3637, 0.5, 0.5009], ["N", "1b", 0.8582, 0.5, 0.1903]], "relaxed_in": "r²SCAN", "starting_structure": "a calculated one from the Alexandria database"}, "ground_state": {"method": "r²SCAN", "program": "dft", "energy_above_hull_meV_per_atom": 43, "magnetic_order": "none"}, "notes_on_the_results": {"notes": ["The k-mesh may be coarse for the vibrations. It wasn't refined further, since a small error in their forces would change the static permittivity by under 4%.", "Of the 3.90 that the ions add to the mean permittivity, 0.76 comes from the vibration at 783 cm⁻¹ (kinetic energy 53% C, 29% Si and 18% N), 0.66 from that at 820 cm⁻¹ (73% C and 27% Si) and 0.58 from that at 707 cm⁻¹ (55% C, 30% Si and 14% N). The lowest vibration that adds 0.1 or more is at 542 cm⁻¹ (89% N), and adds 0.33. The polar vibrations' mean frequency, weighted by what each adds and taken over inverse squares, is 663 cm⁻¹. That leaves out those under 269 cm⁻¹, which together add only 0.09.", "The lowest optical vibration's kinetic energy is 56% Ga, 30% Si and 12% C, and the highest one's 94% C."]}, "run_times": {"this_property": ["r²SCAN DFPT Γ-point phonons, permittivity and Born charges with their ground state (8 atoms, 108 k-points, further k-points of its own for the field's response): 16 s on 16 vCPUs (AMD EPYC)."]}}